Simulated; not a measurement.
{"formula": "SrAgIn5", "space_group": "P4/mmm", "property": "orbital make-up of the electronic states", "method": {"name": "r²SCAN, with Löwdin's projections of the states", "program": "our DFT code", "known_error": "In our tests on 61 crystals, our DFT code and VASP agreed within 0.05 eV on a centre and 1 point on a share nine times in ten, but another choice of orbitals often changes a share by 10 to 60% of itself, and typically moves a centre by 0.1 eV, or by 0.3 for an early metal's d and 0.7 for a metal's p."}, "notes": ["Our DFT code projects the states on free atoms' orbitals, made orthogonal by Löwdin's method, and our own script averages over energy, so counts and shares are approximate.", "A shell's centre is the mean energy of the middle 80% of its filled states, over all its element's atoms, and its marks are the means around their 10% and 90% points. Its count includes its share of the bonds, so a formally empty shell has one too.", "Energies are from the Fermi level, and states are counted down to −12 eV, or −17 for In 5s and In 5p. A shell may have gaps between its marks, so its centre is a mean and needn't be a level. Weight in a distant band can pull a mark far out, and the centre too.", "Densities of states are of both spins, and are converged to about 5%, except beside narrow peaks and in dips. Those at the Fermi level are averaged over about 0.1 eV, so beside a steep edge they take in its tail.", "The rest of the states lies in shells that aren't named, such as most elements' outer s, or in no orbital, as between the atoms. Most metals' empty p shells aren't projected on, so their neighbours' counts and shares take in part of that weight.", "The empty d shell of Sr is projected on for the shares, and not for the counts.", "The d shell of Sr is wide enough to take in part of the neighbours' states, so its weight at the Fermi level can be too high.", "These states are calculated without spin–orbit coupling, which would split In 5p."], "values": {"filled_shells": {"Ag 4d": {"electrons_per_atom": 9.7, "centre_eV": -5.6, "lower_mark_eV": -6.3, "upper_mark_eV": -4.7}, "In 5s": {"electrons_per_atom": 1.3, "centre_eV": -5.22, "lower_mark_eV": -7.9, "upper_mark_eV": -1.6}, "In 5p": {"electrons_per_atom": 2.1, "centre_eV": -2.82, "lower_mark_eV": -6.8, "upper_mark_eV": -0.5}}, "states_at_the_fermi_level_per_eV_per_atom": 0.45, "mean_states_per_eV_per_atom_in_ranges_from_the_fermi_level": {"−1.5 to 0 eV": 0.42, "−0.3 to 0 eV": 0.39, "0 to 0.3 eV": 0.42, "0 to 1.5 eV": 0.41}, "shares_at_the_fermi_level_percent": {"In 5p": 64, "In 5s": 17, "Sr 4d": 13, "Ag 4d": 3, "the rest": 4}, "states_at_the_fermi_level_per_eV_per_atom_of_its_element": {"Sr 4d": 0.4, "Ag 4d": 0.091, "In 5s": 0.1, "In 5p": 0.4}}, "structure": {"cell": {"a": 4.906, "c": 7.637}, "sites": [["Sr", "1a", 0, 0, 0], ["Ag", "1b", 0, 0, 0.5], ["In", "1c", 0.5, 0.5, 0], ["In", "4i", 0, 0.5, 0.2977]], "relaxed_in": "r²SCAN", "starting_structure": "a calculated one from the Alexandria database"}, "ground_state": {"method": "r²SCAN", "program": "our DFT code", "energy_above_hull_meV_per_atom": 60, "magnetic_order": "none"}, "notes_on_the_results": {"notes": ["Within 1.5 eV of the Fermi level the density of states, per eV and atom and averaged over about 0.1 eV, is highest (0.49) at −1.45 eV. Within 1.5 eV of the Fermi level it is lowest (0.34) at +1.20 eV."]}, "run_times": {"this_property": ["Our DFT code, r²SCAN single point with density of states, 2 runs (7 atoms, 245 k-points, 1,764-point k-mesh for the density of states): 41 to 43 s each on 4 vCPUs (AMD EPYC).", "Of these, the runs added for the analysis of the shells (methods run: r²SCAN) used 2.9 vCPU-minutes.", "Of these, the runs added for the analysis of the Fermi level (methods run: r²SCAN) used 2.7 vCPU-minutes.", "A calculation may also rest on runs that weren't added for it."]}}